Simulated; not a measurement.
{"formula": "Ni4O(PO4)2", "space_group": "P-1", "property": "electric field gradients and quadrupole couplings", "method": {"name": "r²SCAN+U (U = 2.4 eV on Ni)", "program": "our DFT code", "known_error": "In our tests on 74 crystals, none a known magnet or with a U, 83 quadrupole couplings lay typically 10% from the measured ones, but small ones can be far off, and in four salts with nearly degenerate d orbitals Fe's Mössbauer splittings were mostly 1.6 to 3 times too large."}, "notes": ["The gradients are for atoms at rest. Vzz is the tensor's principal value of largest size. A coupling is the size of eQVzz/h, for the isotope's tabulated quadrupole moment Q (Stone, IAEA, INDC(NDS)-0833, 2021). A site's number counts its element's sites in the structure's order.", "The gradient at Ni1, Ni2, Ni3 and Ni4 is less sure than the known error says. In our repeats of gradients over 0.3 × 10²¹ V/m² that passed our other checks, our DFT code's and VASP's sizes differed by over a quarter at 17 of 48 sites of Ni and 12 of 44 of Ir, against 4% of all others.", "The gradients are those of the magnetic state, whose order, uneven filling of the orbitals or slight distortion can give a site a gradient or an asymmetry that the structure's symmetry forbids. Where it makes a site's atoms differ, the largest is given. An NQR line leaves out the hyperfine field of that order, which would split it.", "The remaining notes are on the crystal's structure and ground state.", "In our tests on oxides of divalent Mn or Ni, the gap in r²SCAN with a U was mostly too narrow, by up to 1.8 eV.", "r²SCAN+U can choose the wrong magnetic order, or give one to a crystal that really has none."], "caution": "Some of these results are doubtful; see the notes after them.", "structure": {"cell": {"a": 5.963, "b": 7.556, "c": 8.315, "alpha": 99.71, "beta": 110, "gamma": 104.51}, "sites": [["Ni", "2i", 0.0515, 0.3448, 0.2155], ["Ni", "2i", 0.1467, 0.8911, 0.5841], ["Ni", "2i", 0.4253, 0.8813, 0.0998], ["Ni", "2i", 0.4254, 0.6466, 0.7772], ["P", "2i", 0.1086, 0.273, 0.8403], ["P", "2i", 0.4729, 0.2857, 0.5643], ["O", "2i", -0.0026, 0.1058, 0.6723], ["O", "2i", 0.0556, 0.7504, 0.0499], ["O", "2i", 0.1278, 0.4631, 0.7906], ["O", "2i", 0.2922, 0.8587, 0.8346], ["O", "2i", 0.2054, 0.2837, 0.4492], ["O", "2i", 0.374, 0.2773, 0.9585], ["O", "2i", 0.3663, 0.7171, 0.5463], ["O", "2i", 0.3954, 0.53, 0.2774], ["O", "2i", 0.4569, 0.1157, 0.6432]], "relaxed_in": "r²SCAN+U (U = 2.4 eV on Ni)", "starting_structure": "a calculated one from the Materials Project"}, "values": {"sites": {"Ni1": {"Vzz_1e21_V_per_m2": 4.85, "asymmetry": 0.96, "isotope": "61Ni", "quadrupole_coupling_size_MHz": 19.0, "highest_NQR_line_MHz": 10.9}, "Ni2": {"Vzz_1e21_V_per_m2": 4.88, "asymmetry": 0.67, "isotope": "61Ni", "quadrupole_coupling_size_MHz": 19.1, "highest_NQR_line_MHz": 10.3}, "Ni3": {"Vzz_1e21_V_per_m2": -6.14, "asymmetry": 0.79, "isotope": "61Ni", "quadrupole_coupling_size_MHz": 24.0, "highest_NQR_line_MHz": 13.2}, "Ni4": {"Vzz_1e21_V_per_m2": 7.37, "asymmetry": 0.93, "isotope": "61Ni", "quadrupole_coupling_size_MHz": 28.9, "highest_NQR_line_MHz": 16.4}, "P1": {"Vzz_1e21_V_per_m2": -1.03, "asymmetry": 0.51}, "P2": {"Vzz_1e21_V_per_m2": -0.89, "asymmetry": 0.67}, "O1": {"Vzz_1e21_V_per_m2": 10.1, "asymmetry": 0.35, "Vzz_axis": "towards a neighbouring P", "isotope": "17O", "quadrupole_coupling_size_MHz": 6.27, "highest_NQR_line_MHz": 1.84}, "O2": {"Vzz_1e21_V_per_m2": 9.61, "asymmetry": 0.57, "Vzz_axis": "towards a neighbouring P", "isotope": "17O", "quadrupole_coupling_size_MHz": 5.95, "highest_NQR_line_MHz": 1.69}, "O3": {"Vzz_1e21_V_per_m2": 10.3, "asymmetry": 0.67, "Vzz_axis": "towards a neighbouring P", "isotope": "17O", "quadrupole_coupling_size_MHz": 6.41, "highest_NQR_line_MHz": 1.79}, "O4": {"Vzz_1e21_V_per_m2": -3.75, "asymmetry": 0.6, "Vzz_axis": "at 22° to its shortest bond (to Ni)", "isotope": "17O", "quadrupole_coupling_size_MHz": 2.32, "highest_NQR_line_MHz": 0.656}, "O5": {"Vzz_1e21_V_per_m2": 10.7, "asymmetry": 0.4, "Vzz_axis": "towards a neighbouring P", "isotope": "17O", "quadrupole_coupling_size_MHz": 6.59, "highest_NQR_line_MHz": 1.92}, "O6": {"Vzz_1e21_V_per_m2": 9.55, "asymmetry": 0.66, "Vzz_axis": "towards a neighbouring P", "isotope": "17O", "quadrupole_coupling_size_MHz": 5.91, "highest_NQR_line_MHz": 1.65}, "O7": {"Vzz_1e21_V_per_m2": 9.58, "asymmetry": 0.53, "Vzz_axis": "towards a neighbouring P", "isotope": "17O", "quadrupole_coupling_size_MHz": 5.93, "highest_NQR_line_MHz": 1.7}, "O8": {"Vzz_1e21_V_per_m2": 9.64, "asymmetry": 0.7, "Vzz_axis": "towards a neighbouring P", "isotope": "17O", "quadrupole_coupling_size_MHz": 5.97, "highest_NQR_line_MHz": 1.66}, "O9": {"Vzz_1e21_V_per_m2": 10.2, "asymmetry": 0.49, "Vzz_axis": "towards a neighbouring P", "isotope": "17O", "quadrupole_coupling_size_MHz": 6.29, "highest_NQR_line_MHz": 1.81}}}, "ground_state": {"method": "r²SCAN+U", "program": "our DFT code", "energy_above_hull_meV_per_atom": 41, "magnetic_order": "antiferromagnetic"}, "notes_on_the_results": {"notes": ["By Löwdin's projections, O3's p orbital along the axis of Vzz holds 1.58 electrons, and the two across it 1.81 each on average; O5's p orbital along the axis of Vzz holds 1.57 electrons, and the two across it 1.82 each on average; O9's p orbital along the axis of Vzz holds 1.57 electrons, and the two across it 1.81 each on average. These counts move charge from anions to cations, so they compare only between sites with like neighbours, and to about 0.03 electron. In our tests such counts followed large changes of a gradient, but not always those of about 10%.", "Where the asymmetry is near 1, Vzz's sign and axis say little.", "The remaining notes are on the crystal's structure and ground state.", "The crystal's relaxation moved far from the starting structure."]}, "run_times": {"this_property": ["Our DFT code, r²SCAN+U single point with electric field gradients (60 atoms, 60 k-points, spin-polarised): 5.0 min on 16 vCPUs (Intel Xeon).", "Our DFT code, r²SCAN+U single point (60 atoms, 60 k-points, spin-polarised): 5.1 min on 16 vCPUs (Intel Xeon).", "Together these used 2.7 vCPU-hours."]}}